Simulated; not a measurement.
{"material": "amorphous Zr₆₁Hf₃₉ oxide", "nominal_atomic_percent": {"Hf": 13.0, "O": 66.67, "Zr": 20.33}, "how_its_cells_were_made": "The learned potential PET-MAD-S 1.6 cooled 6 melts of about 100 atoms (starting temperature 4300 to 4400 K) at 94 to 96 K/ps, with its pressure corrected to DFT's, to 45% of their starting temperature, and then to 300 K in a few ps. VASP, in r²SCAN+rVV10 without spin, then relaxed each glass's atoms and volume at 0 K. Springs kept the hot anions from pairing. So fast a quench leaves more disorder than a real glass has, and the composition may really crystallise or unmix.", "cell": "Number 5 of 6. One cell's values scatter about the glass's.", "atoms_in_the_cell": {"Hf": 13, "O": 66, "Zr": 20}, "structure": {"method": "A learned potential's quench, last relaxed in r²SCAN+rVV10 by our DFT code.", "cubic_cell_side_angstrom": 10.631, "positions_angstrom": {"Hf": [[10.63, 7.33, 3.3], [2.26, 10.37, 10.49], [4.28, 5.19, 8.51], [7.66, 2.02, 3.92], [4.75, 7.97, 0.71], [1.17, 2.52, 7.69], [7.46, 3.77, 7.02], [0.63, 10.05, 5.73], [8.61, 0.87, 6.83], [2.96, 5.76, 3.24], [6.93, 5.5, 4.24], [7.53, 0.84, 9.99], [7.06, 6.73, 8.89]], "O": [[3.62, 1.33, 0.28], [4.09, 3.27, 1.85], [5.51, 9.37, 6.47], [6.49, 2.7, 2.45], [5.73, 8.34, 9.55], [0.77, 5.34, 3.74], [4.83, 5.69, 4.43], [2.61, 5.97, 9.29], [8.35, 7.39, 10.33], [3.91, 9.56, 1.55], [6.5, 7.99, 1.66], [6.51, 5.46, 2.28], [1.35, 10.54, 1.7], [2.53, 10.48, 5.29], [7.91, 4.9, 8.66], [8.7, 9.95, 0.46], [8.28, 5.35, 5.97], [10.04, 7.03, 5.19], [9.07, 9.84, 5.7], [8.86, 5.58, 3.32], [8.44, 10.36, 8.5], [2.92, 8.42, 10.16], [3.27, 0.22, 8.61], [5.67, 5.76, 10.11], [8.86, 8.19, 2.75], [0.44, 0.98, 4.13], [0.51, 9.99, 9.79], [1.1, 3.12, 5.7], [0.06, 0.94, 7.03], [8.04, 2.27, 8.35], [3.96, 3.84, 10.05], [5.81, 0.58, 8.64], [6.22, 0.31, 3.37], [8.7, 0.44, 3.12], [0.38, 7.26, 9.44], [3.02, 3.92, 4.15], [0.33, 3.97, 0.1], [4.04, 6.36, 1.58], [3.6, 0.81, 3.25], [1.83, 7.65, 2.19], [1.94, 5.02, 1.5], [6.76, 7.39, 4.91], [0.52, 8.7, 7.19], [8.51, 4.65, 0.75], [10.31, 3.68, 8.01], [6.29, 0.06, 0.78], [10.35, 6.46, 1.39], [8.41, 7.81, 7.82], [3.39, 8.14, 7.26], [0.79, 5.66, 6.8], [0.69, 9.06, 3.97], [4.5, 9.0, 4.19], [9.07, 1.89, 0.24], [4.04, 1.93, 5.54], [1.23, 2.61, 2.28], [5.51, 3.62, 7.67], [8.79, 2.73, 5.74], [3.5, 5.61, 6.67], [1.62, 1.99, 9.64], [6.89, 1.06, 5.7], [9.35, 2.9, 3.01], [6.37, 3.73, 5.13], [6.11, 2.49, 10.44], [5.72, 6.48, 7.41], [3.13, 3.22, 7.68], [2.76, 7.3, 4.51]], "Zr": [[9.2, 3.61, 9.77], [4.29, 3.92, 5.73], [10.36, 4.4, 2.05], [5.63, 4.17, 0.93], [5.01, 1.28, 1.84], [7.53, 9.69, 2.12], [9.6, 8.86, 9.4], [2.32, 3.17, 0.55], [4.55, 7.45, 5.66], [4.41, 2.01, 8.99], [10.34, 4.76, 5.54], [4.66, 9.45, 8.26], [10.38, 1.08, 2.2], [5.01, 0.17, 5.04], [8.46, 7.91, 5.88], [1.61, 6.73, 0.33], [1.64, 7.12, 7.75], [2.67, 9.34, 3.28], [8.12, 6.56, 1.52], [2.17, 2.01, 4.25]]}}, "density": {"method": "The volume that VASP's r²SCAN+rVV10 gave after the learned potential's quench.", "known_error": "It was 4% from the measured density (root mean square) in 45 oxide glasses and dense films.", "g_per_cm3": 7.19}, "thermal_conductivity": {"method": "Calculated by the harmonic theory of Allen and Feldman, in r²SCAN+rVV10 without spin, by our plane-wave PAW DFT code. That relaxed the cell's atoms again at its volume, to 0.003 eV/Å, and found its force constants by perturbation theory, at 500 eV and Γ. They were interpolated to 4×4×4 wavevectors, with the long-ranged forces of the Born charges. A mode's diffusivity sums its couplings to the others by the heat flux, and we gave that sum's delta function a Gaussian's standard deviation of 1.2 meV, which is four spacings of the lower half of the modes. The modes have Bose–Einstein statistics, and the structure is frozen at every temperature. Anharmonicity, the long free paths of sound waves, any electrons' heat and a film's interfaces are left out.", "known_error": "It usually reads low, and it failed its check on films. For about 55 bulk oxide glasses at room temperature, it gave a median 0.8 of the measured value, and 0.65 to 1.1 for eight in ten. About a quarter of those were measured as diffusivities, which we multiplied by our own heat capacities. For 19 oxide and nitride films the median was 0.8 too, but that range was 0.5 to 1.6, and it predicted the changes between one laboratory's films no better than assuming none. In–Zn and In–Ga–Zn oxides read 0.45 to 0.75, and no oxide of Hf or Zr could be checked. Other temperatures are nearly unchecked, and the cold values can be much lower still, as Si₃N₄'s was at 100 K.", "cautions": ["Some of these results are doubtful; see the notes after them."], "at_300_k_w_per_m_k": 0.937, "along_x_y_and_z_at_300_k_w_per_m_k": [0.939, 0.964, 0.909], "by_temperature_w_per_m_k": {"100 K": 0.449, "150 K": 0.637, "200 K": 0.773, "250 K": 0.87, "300 K": 0.937, "400 K": 1.02, "500 K": 1.07, "600 K": 1.09}, "notes_on_the_results": {"cautions": ["In this cell, some interpolated modes away from Γ are imaginary, and are left out."]}}, "dielectric_response": {"method": "Perturbation theory in r²SCAN+rVV10 by our DFT code, on a shifted 2×2×2 mesh, with the ions' part from the harmonic modes at Γ. One soft mode can dominate that part in a cell.", "known_error": "These weren't themselves checked against measurements. In 356 oxide cells both constants were a median 2% above those of a method in VASP, whose static constant erred by about 25% against measured oxides. That one was 1.6 to 1.8 times too high for five of nine films with much La or Zr, and only 0.4 to 0.6 of the four highest measured constants, those of Nb₂O₅, SrTa₂O₆, LaLuO₃ and a bismuth borate.", "electronic_dielectric_constant": 4.68, "static_dielectric_constant": 22.5, "mean_born_charges_e": {"Hf": 5.05, "O": -2.55, "Zr": 5.14}}, "run_times": ["r²SCAN+rVV10 relaxation, perturbation theory with a field and Allen–Feldman sums in our DFT code (99 atoms): 628 s on 16 vCPUs (AMD EPYC)."]}